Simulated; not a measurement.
{"formula": "In2O3", "space_group": "R-3c", "property": "point defect", "of": {"defect": "interstitial In"}, "method": {"name": "r²SCAN supercell at one k-point, searched from several starting structures in PBEsol, relaxed in VASP, given its energies by single points in our DFT code, corrected for its size, and set against HSE06's band edges", "program": "VASP 6.6.1 for the supercells' structures, with our DFT code for their energies, our DFT code for the band edges and the permittivity, and pydefect 0.10.1 for the correction", "known_error": "This sort of defect wasn't checked systematically, but donors' levels deeper than 0.1 eV were 0.4 eV from measured ones on average, and anion vacancies' 0.6 eV; formation energies were 0.5 eV off for Schottky and Frenkel pairs, nearly all in halides, and a like calculation of neutral oxygen vacancies was 0.8 eV off. All those tests but the oxygen vacancies' had VASP's energies for the supercells, and not our DFT code's. The cells weren't relaxed again in our DFT code, which would usually change the energies only slightly."}, "notes": ["Charges from +3 to +1 were calculated, in a supercell of 60 atoms whose images lie 9.7 Å apart. There, at one mean-value k-point, away from Γ, VASP relaxed seven defect structures with PBEsol, and then, with r²SCAN, the best at each charge that the defect held. A relaxation stops, often at its first step in the second functional, once it is predicted to gain under 4 meV more in the first or 8 meV in the second, and that gain is counted. One that runs out of steps may have up to 50 meV left. The size correction (after Kumagai and Oba) uses a static permittivity of 11.1 to 14.0 by axis.", "The remaining notes are on the crystal's structure and ground state.", "The measured crystal that matches it was made under high pressure, and may be only metastable at normal pressure.", "A real form can lie above another if it is made at high pressure or temperature. DFT can also misrank two forms, as r²SCAN puts rutile above anatase, and hcp Co above bcc.", "The gap of an oxide of Zn, Cd, In or tetravalent Sn in r²SCAN is often half the real one."], "caution": "Some of these results are doubtful; see the notes after them.", "structure": {"cell": {"a": 5.508, "c": 14.561}, "sites": [["In", "12c", 0, 0, 0.143], ["O", "18e", 0.2966, 0, 0.25]], "relaxed_in": "r²SCAN", "starting_structure": "a measured one from the Crystallography Open Database"}, "values": {"host_band_gap_eV": 2.74, "stable_charges": [3, 2, 1, 0], "further_charges_may_be_stable": true, "transition_levels": [{"charges": "+3/+2", "above_valence_band_eV": 2.57, "below_conduction_band_eV": 0.17, "kind": "shallow donor"}, {"charges": "+2/+1", "above_valence_band_eV": 2.66, "below_conduction_band_eV": 0.07, "kind": "shallow donor"}, {"charges": "+1/0", "above_valence_band_eV": 2.72, "below_conduction_band_eV": 0.02, "kind": "shallow donor"}], "formation_energy_with_fermi_level_at_valence_band_top_eV": {"+3": -5.32, "+2": -2.75, "+1": -0.09, "0": 2.63}, "formation_energy_with_fermi_level_in_mid_gap_eV": -1.21, "growth_for_these_energies": {"favours_the_defect": "most", "chemical_potentials_from_elements_at_0_K_eV": {"In": -0.13}, "in_equilibrium_with": ["solid InO from Alexandria"]}, "opposite_growth": {"chemical_potentials_from_elements_at_0_K_eV": {"In": -2.92}, "in_equilibrium_with": ["O₂ gas at 1000 K and 1 bar"], "adds_to_formation_energy_eV": 2.79}}, "ground_state": {"method": "r²SCAN", "program": "our DFT code", "energy_above_hull_meV_per_atom": 21, "magnetic_order": "none"}, "notes_on_the_results": {"notes": ["Aligned by the mean electrostatic potential, HSE06's valence-band top lies 0.75 eV below r²SCAN's, and its conduction-band bottom 0.17 eV above r²SCAN's, whose gap is 1.81 eV with the supercell's settings. Unless it is said below, a deep level stays put while those edges move, so its depth changes by that edge's shift.", "The formation energies and levels are from single points in our DFT code with r²SCAN, at the same k-point, on the structures that VASP relaxed: the perfect cell's and the defect's at charges of +3 and +1. The elements' energies are our DFT code's too, as the chemical potentials are. The structures, the spins, the orbitals that decide which states count and the band masses are VASP's. So are r²SCAN's own gap and band edges above. Any other structure's energy is VASP's, plus the two codes' difference at the nearest of those charges.", "The level (+3/+2) is shallow: no deeper state of its electron was found by a search that began in PBEsol, and a hydrogen-like model with a calculated band mass of 0.2 free-electron masses binds it by roughly 0.17 eV. The level (+2/+1) is shallow: no deeper state of its electron was found by a search that began in PBEsol, and a hydrogen-like model with a calculated band mass of 0.2 free-electron masses binds it by roughly 0.074 eV. The level (+1/0) is shallow: no supercell had that charge, and a hydrogen-like model with a calculated band mass of 0.2 free-electron masses binds it by roughly 0.018 eV.", "At a charge of +3, it has 6 O at 2.17 Å and 2 In at 2.61 Å.", "From its element at 0 K, whatever else that would form, it costs 0.13 eV less.", "No run was made at a charge of 0, so a deeper state there isn't ruled out. No run was made at a negative charge, since the search stops where PBEsol shows no level of the defect's own for more electrons, so such a state isn't ruled out.", "These further numbers aren't settled. A state at a charge of +2 isn't counted, since some of the charge is in a band. If it is counted, then by r²SCAN's own states, at +3, +2 and +1, (+3/+2) lies 0.48 eV inside the conduction band. A carrier in a wide orbital is counted from its band edge there, and moves with it from r²SCAN to HSE06. The energy of so spread an electron depends on the cell. At its one k-point, the perfect crystal's lowest empty level lies 1.37 eV above the conduction-band bottom.", "O₂ is taken as no richer than at 1000 K and 1 bar, and all else is at 0 K. With the Fermi level less than 1.77 eV above the valence-band top its energy is below zero, so it would form until it had pushed the Fermi level back.", "The size correction reaches 2.5 eV, so the energy at a charge of +3 is less sure. Only the nearest neighbours are listed, so longer bonds may be left out. HSE06 often makes so wide a gap too narrow, by a few tenths of an eV or, in the widest, by over 2 eV, so levels may lie further from one edge or both than is given, and one just inside the true gap may be missed. The edges' error also passes into the formation energies of charged states, and of those with a shallow or localised carrier.", "The remaining notes are on the crystal's structure and ground state.", "The crystal lies 21 meV per atom above another structure of this formula, a measured one (COD 2310009) in space group Ia-3."]}, "run_times": {"this_property": ["Our DFT code, r²SCAN single point, 4 runs: from 6 s (10 atoms, 4×4×4 k-mesh) to 13 s (60 atoms, 1 k-point) on 4 vCPUs (Intel Xeon), summing to 39 s.", "Our DFT code, HSE06 single point with band energies, 2 runs (10 atoms, 4×4×4 k-mesh, bands at 1 k-point): 9 to 13 s each on 16 vCPUs (AMD EPYC).", "Our DFT code, r²SCAN single point with band energies (10 atoms, 196 k-points, bands at 4 k-points): 11 s on 4 vCPUs (Intel Xeon).", "Our DFT code, r²SCAN DFPT Γ-point phonons, permittivity and Born charges with their ground state (10 atoms, 5×5×5 k-mesh, further k-points of its own for the field's response): 52 s on 4 vCPUs (Intel Xeon 6975P-C).", "pydefect, finite-size charge corrections, 10 runs: 2 to 3 s each on 4 vCPUs, summing to 24 s.", "Its runs, timed or not, include those on the perfect crystal, and any on an element, but not those behind its hull of competing phases."]}}